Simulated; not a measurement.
{"formula": "MgS", "space_group": "F-43m", "property": "second-order optical susceptibility", "method": {"name": "r²SCAN perturbation theory to third order, for the electrons at low frequency with the ions held", "program": "The DFT code, with our own scripts for the figures over directions", "known_error": "In our tests on 17 crystals with gaps over 1.5 eV in r²SCAN, a main entry was typically 15% from the one measured with infrared light and at worst 3 times it, in NaNO₂, and small entries were far rougher."}, "notes": ["The response has local fields but no excitons, and keeps r²SCAN's own gap, which is about 4.1 eV on its k-mesh, though a mesh can miss the band edges.", "d is half of χ⁽²⁾, in Voigt's notation with x, y and z along a, b and c. Symmetry, and Kleinman's at low frequency, gives the entries that aren't listed, and all change sign in the inverted crystal.", "A powder's d is Kurtz and Perry's root mean square over orientations, which ignores phase matching. The largest d is a size, without its sign.", "A direction in square brackets is a lattice vector's.", "The remaining notes are on the crystal's structure and ground state.", "The gap in r²SCAN is typically 20 to 30% too narrow, by our tests."], "values": {"powder_d_pm_per_V": 1.18, "largest_d_with_pump_and_harmonic_polarised_alike_pm_per_V": 1.61, "light_polarised_for_that_d": "along [111]", "d_pm_per_V": {"d14": 1.4}, "refractive_index": 1.939, "miller_ratio_pm_per_V": 0.056}, "measured": ["Measured on MgS (Fm-3m): refractive index 2.271 (at 589 nm, 298 K).", "Measured on MgS (Fm-3m): refractive index 2.268 (at 589 nm, 298 K)."], "structure": {"cell": {"a": 5.663}, "sites": [["Mg", "4a", 0, 0, 0], ["S", "4c", 0.25, 0.25, 0.25]], "relaxed_in": "r²SCAN", "starting_structure": "a calculated one from the Open Quantum Materials Database"}, "ground_state": {"method": "r²SCAN", "program": "dft", "energy_above_hull_meV_per_atom": 31, "magnetic_order": "none"}, "notes_on_the_results": {"notes": ["Miller's ratio is the powder's d over the cube of the mean linear susceptibility. The run bounds its own numerical error at 0.03 pm/V in an entry of d.", "The remaining notes are on the crystal's structure and ground state.", "The crystal lies 31 meV per atom above another structure of this formula, a measured one (COD 9008672) in space group Fm-3m."]}, "run_times": {"this_property": ["r²SCAN DFPT Raman tensors and χ⁽²⁾ with their ground state (2 atoms, 4×4×4 k-mesh, 8×8×8 k-mesh for the field's response in a reduced basis): 16 s on one H100 GPU."]}}